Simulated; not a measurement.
{"formula": "In5Ga6", "space_group": "C2/m", "property": "relaxed structure and formation energy", "method": {"name": "r²SCAN", "program": "dft", "known_error": "On alloys and other crystals with few anions or none in our tests, it missed measured formation enthalpies by 0.05 eV per atom and volumes by 1.5% on average. Its competing phases and elements may have used any of our builds. Put on one zero, their energies agreed within 0.13 meV per atom in nine of ten, but about one magnetic run in fifty ended in another state."}, "notes": ["A learned potential took the relaxation's first steps, and DFT finished it. No distortion of lower symmetry was looked for, except any that an order of spins or orbitals brings, so the crystal may be unstable against one.", "The hull is built from a list of measured and predicted phases of these elements, in the same method. Most of those were relaxed by a learned potential and then loosely by DFT, which in a few left the potential's cell as it was.", "The states at the Fermi level are averaged over about 0.1 eV.", "A label such as In1 counts that element's sites, in the structure's order.", "The formation energy is relative to tetragonal In and α-Ga.", "Our list of phases has no other structure of this formula, so none was compared."], "values": {"formation_energy_eV_per_atom": 0.066, "energy_above_hull_meV_per_atom": 75, "cohesive_energy_eV_per_atom": 2.57, "band_gap_eV": 0.0, "states_at_fermi_level_per_eV_per_atom": 0.4, "unenhanced_sommerfeld_coefficient_mJ_per_K2_per_mol_of_atoms": 0.94, "density_g_per_cm3": 6.78, "volume_Å3_per_atom": 22.1, "magnetic_order": "none", "dimensions_of_bonding": 3, "is_polar": false, "nearest_neighbours_Å": {"Ga–Ga": 2.7, "In–Ga": 2.9}, "neighbours": {"In1": "6 Ga (4 at 2.94 and 2 at 3.03 Å) and 2 In at 3.14 Å", "In2": "6 Ga (2 at 2.94, 2 at 2.99 and 2 at 3.11 Å) and 3 In (1 at 3.14 and 2 at 3.24 Å)", "In3": "6 Ga (2 at 2.90, 2 at 2.97 and 2 at 2.99 Å) and 1 In at 3.30 Å", "Ga1": "3 Ga (2 at 2.70 and 1 at 3.00 Å) and 5 In (2 at 2.97, 2 at 2.99 and 1 at 3.03 Å)", "Ga2": "3 Ga (1 at 2.70, 1 at 2.71 and 1 at 2.82 Å) and 5 In at 2.90 to 3.11 Å"}, "lowest_mixture_of_other_formulas": [{"formula": "Ga", "share_of_atoms": 0.545}, {"formula": "In", "space_group": "Cmce", "share_of_atoms": 0.455, "formation_energy_eV_per_atom": -0.019, "lies_below_the_elements_reference": true, "structure_is_by_analogy": true}], "energy_above_that_mixture_meV_per_atom": 75}, "structure": {"cell": {"a": 6.376, "b": 11.45, "c": 7.025, "beta": 108.57}, "sites": [["In", "2a", 0, 0, 0], ["In", "4g", 0, 0.2745, 0], ["In", "4h", 0, 0.1443, 0.5], ["Ga", "4i", 0.3459, 0, 0.7878], ["Ga", "8j", 0.1547, 0.3769, 0.6845]], "relaxed_in": "r²SCAN", "before_relaxation": {"source": "a calculated one from the Alexandria database", "space_group": "C2/m", "cell": {"a": 6.317, "b": 11.704, "c": 7.418, "beta": 111.13}, "sites": [["In", "2a", 0, 0, 0], ["In", "4g", 0, 0.2728, 0], ["In", "4h", 0, 0.1412, 0.5], ["Ga", "4i", 0.347, 0, 0.8022], ["Ga", "8j", 0.149, 0.3753, 0.6839]]}}, "notes_on_the_results": {"notes": ["The relaxed crystal is itself among the listed phases, one from Alexandria.", "No moments survive from a start with parallel spins."]}, "run_times": {"relaxation_and_ground_state": ["The learned potential PET-MAD, first guess at the structure, which DFT may not use (11 atoms): 11 s on 4 vCPUs (AMD EPYC).", "r²SCAN single point, 2 runs (11 atoms): 10 s (180 k-points, light settings) and 11 s (36 k-points, spin-polarised) on 4 vCPUs (AMD EPYC).", "r²SCAN single point, 2 runs (11 atoms): 6 s (180 k-points, spin-polarised, light settings) and 10 s (448 k-points) on 16 vCPUs (AMD EPYC).", "r²SCAN relaxation, 2 runs (11 atoms): 18 s (180 k-points, 12 steps) and 28 s (448 k-points, 5 steps) on 16 vCPUs (AMD EPYC).", "r²SCAN single point with band energies (11 atoms, 192 k-points, bands at 257 k-points): 9 s on 16 vCPUs (AMD EPYC).", "Together these used 21 vCPU-minutes."]}}